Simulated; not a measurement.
{"formula": "CaY2In", "space_group": "P4/mmm", "property": "plasma frequency and Fermi velocity", "method": {"name": "r²SCAN", "program": "The DFT code and BoltzTraP2 26.3.1", "known_error": "In our tests on 28 metals, its plasma frequencies missed the measured ones by 13% in the median and were mostly too high, most of all in the magnets Fe and FeSn, at 1.7 and 2.6 times the measured."}, "notes": ["BoltzTraP2 interpolated the bands from 550 irreducible k-points. The sums over the Fermi surface are at 300 K, without spin–orbit coupling. The plasma frequency is Drude's, unscreened. All electrons are taken to have one mean free path λ, which isn't calculated. Correlations that make electrons heavier are left out.", "These are the figures of the magnetic order that is given, and can change much with that order."], "caution": "The crystal's structure or ground state is in some doubt; see the notes after the results.", "structure": {"cell": {"a": 4.979, "c": 4.796}, "sites": [["Ca", "1a", 0, 0, 0], ["Y", "2e", 0, 0.5, 0.5], ["In", "1c", 0.5, 0.5, 0]], "relaxed_in": "r²SCAN", "starting_structure": "a calculated one from the Alexandria database"}, "values": {"plasma_frequency_eV": 2.75, "rms_fermi_velocity_1e5_m_per_s": 3.86, "resistivity_times_mean_free_path_1e-16_ohm_m2": 26.2, "lowest_plasma_frequency_eV": 1.92, "highest_plasma_frequency_eV": 3.08, "resistivity_times_mean_free_path_along_best_axis_1e-16_ohm_m2": 20.9, "resistivity_times_mean_free_path_along_worst_axis_1e-16_ohm_m2": 53.2}, "ground_state": {"method": "r²SCAN", "program": "dft", "energy_above_hull_meV_per_atom": 90, "magnetic_order": "antiferromagnetic", "kind_of_order_is_decided_in_this_method": false}, "notes_on_the_results": {"notes": ["The plasma frequency is 3.08 eV in the ab plane and 1.92 along c, with a root mean square of 2.75. On their own k-mesh, these sums have 0.58 states per eV and atom at the Fermi level.", "The resistivity times λ is 20.9 × 10⁻¹⁶ Ω m² in the ab plane and 53.2 along c, with a harmonic mean of 26.2.", "The remaining notes are on the crystal's structure and ground state.", "The magnetic order is undecided, since the lowest states are too close to rank with confidence. DFT often gives a metal weak moments that the real one lacks, so this one's may not be real."]}, "run_times": {"this_property": ["r²SCAN single point with band energies, 7 runs (8 atoms, 968 k-points, spin-polarised): from 19 s (bands at 105 k-points) to 52 s (bands at 320 k-points) on 16 vCPUs, summing to 3.2 min.", "BoltzTraP2, band interpolation and Boltzmann transport, 4 runs (8 atoms, 14 bands): from 3 s (40 irreducible k-points) to 6 s (550 irreducible k-points) on 4 vCPUs (AMD EPYC), summing to 15 s.", "Together these used 52 vCPU-minutes."]}}